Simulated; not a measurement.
{"subject": "Segregation of Ru to the coincidence interface of Rh(111) with Ti(0001)", "series": ["Guests at the coincidence interface of Rh(111) with Ti(0001), in which the guest changes", "Ru at the interfaces of Rh (fcc), in which the other material or the faces that meet changes"], "method": "Plane-wave PAW r²SCAN, at a cutoff of 450 eV, with no spin–orbit coupling, zero-point energy or entropy. The periodic cell has 148 sites and one guest for every 1.00 nm² of the interface, 10.7 Å from its images. Its size is fixed, and its second interface, whose atoms are held, is 13.2 Å away across the Rh. The learned potential PET-MAD proposed forms at the interface from 27 starts. r²SCAN relaxed 8 of those forms, mostly the likeliest to be lowest. The perfect crystal, in a cell of 108 sites, was searched likewise. The starts had the guest both on sites and in holes, and an atom that it replaces goes to the perfect crystal. A guest beside a vacancy wasn't tried, and a large one may lie lower there. Nor was it tried on the sites of the Ti or inside that, where it may lie lower. Relaxations ran to 0.015 eV/Å, looser than the program's default, on 4 k-points with a Gaussian smearing of 0.25 eV. Each energy is a single point on 25 k-points, at a smearing of 0.15 eV, with a search for lower electronic states, extrapolated to no smearing. In those the program solves a few k-points and interpolates to the rest, which isn't its default, and the search's trials take a coarser mesh. The other cells' meshes are about as dense. The other methods are such single points on r²SCAN's lowest structures, scaled to their own volume of Rh: PBEsol (360 eV, lengths × 0.9943) and RPBE (360 eV, lengths × 1.0142). Neighbours are an element's atoms up to 1.25 times as far as its nearest. A Bader charge is left out where the program warned that the basins are ill-defined. A segregation energy is a form's energy less that of the guest's lowest form in the perfect crystal, so a negative one means that the interface binds it. Whether the guest would dissolve or precipitate isn't tested.", "known_errors": "In our tests on 6 cases at interfaces, twice the area moved the lowest segregation energy by 0.04 eV on average (8% of the mean size, and at most 0.11 eV), and the change in the work of separation by 0.07 eV on average (8% of the mean size, and at most 0.18 eV). Harder searches on other potentials found a form over 0.05 eV lower, in the bulk or at the interface, in none of 20 random cases, and on the faces in 4 of 20. None of those tests had a compound wire or SiO2. ", "lab_check": "Too few measurements could be compared to pass or fail our segregation energies at interfaces. Against the only one, a loosely measured enthalpy at Al's interface with Al₂O₃, r²SCAN bound the guest too weakly, by 57% of the measured size.", "clean_interface": {"method": "r²SCAN", "surface_cells_of_wire_and_partner": [16, 13], "angle_between_their_shortest_lattice_vectors_deg": 13.9, "wire_strain_percent": 0, "partner_principal_strains_percent": [1.6, 1.6], "wire_thickness_A": 13.2, "partner_thickness_A": 9.0, "wire_atoms_in_a_full_layer": 16, "wire_atoms_added_at_the_interface": 0, "wires_outer_layers": [{"atoms": 16, "spacing_from_the_partners_first_layer_A": 2.08}], "pairs_across_the_interface": {"Rh-Ti": {"shortest_A": 2.28, "within_3.62_A": {"pairs_per_nm2": 54.0, "mean_A": 2.86}}}, "work_of_separation_J_m2": 5.47, "work_of_parting_one_layer_within_the_wire_J_m2": 3.25, "found_by": "learned potentials' searches over translations and the number of the wire's atoms, with the lowest forms relaxed in r²SCAN. The orientation and termination were chosen, and the interface was kept sharp."}, "doubts": ["Some of these results are doubtful; see the notes after them."], "in_the_perfect_crystal": [{"form": "in place of Rh", "r²SCAN": {"site_without_the_guest": {"neighbours": "12 Rh at a mean 2.69 Å", "Voronoi_volume_A3": 13.7}, "guest_to_neighbours_A": {"Rh": [2.67, 2.67, 2.67, 2.67, 2.67, 2.67, 2.67, 2.67, 2.67, 2.67, 2.67, 2.67]}, "guest_Voronoi_volume_A3": 13.5, "largest_move_of_the_host_A": 0.01, "guest_Bader_charge_e": 0.25, "guest_Hirshfeld_moment_muB": 0.0}, "PBEsol": {"guest_Hirshfeld_moment_muB": 0.0}, "RPBE": {"guest_Hirshfeld_moment_muB": 0.0}}], "at_the_interface": [{"form": "in place of Rh, 3.3 Å from the plane", "such_places_per_nm2": 3.0, "r²SCAN": {"site_without_the_guest": {"neighbours": "12 Rh at a mean 2.71 Å", "Voronoi_volume_A3": 14.0}, "guest_to_neighbours_A": {"Rh": [2.64, 2.65, 2.66, 2.66, 2.66, 2.68, 2.68, 2.7, 2.71, 2.73, 2.76, 2.76]}, "guest_Voronoi_volume_A3": 13.8, "largest_move_of_the_host_A": 0.02, "guest_Bader_charge_e": 0.21, "guest_Hirshfeld_moment_muB": 0.0, "segregation_energy_eV": 0.12}, "PBEsol": {"guest_Hirshfeld_moment_muB": 0.0}, "RPBE": {"guest_Hirshfeld_moment_muB": 0.0}}, {"form": "in place of Rh, 3.3 Å from the plane", "such_places_per_nm2": 3.0, "r²SCAN": {"site_without_the_guest": {"neighbours": "12 Rh at a mean 2.71 Å", "Voronoi_volume_A3": 14.0}, "guest_to_neighbours_A": {"Rh": [2.64, 2.65, 2.65, 2.66, 2.66, 2.66, 2.67, 2.67, 2.71, 2.73, 2.79, 2.81]}, "guest_Voronoi_volume_A3": 13.8, "largest_move_of_the_host_A": 0.02, "guest_Bader_charge_e": 0.22, "guest_Hirshfeld_moment_muB": 0.0, "segregation_energy_eV": 0.13}}, {"form": "in place of Rh, 3.4 Å from the plane (the tightest site)", "such_places_per_nm2": 1.0, "r²SCAN": {"site_without_the_guest": {"neighbours": "12 Rh at a mean 2.69 Å", "Voronoi_volume_A3": 13.7}, "guest_to_neighbours_A": {"Rh": [2.62, 2.63, 2.63, 2.66, 2.66, 2.66, 2.7, 2.7, 2.7, 2.71, 2.71, 2.71]}, "guest_Voronoi_volume_A3": 13.5, "largest_move_of_the_host_A": 0.02, "guest_Bader_charge_e": 0.22, "guest_Hirshfeld_moment_muB": 0.0, "segregation_energy_eV": 0.13}}, {"form": "in place of Rh, 3.3 Å from the plane", "such_places_per_nm2": 3.0, "r²SCAN": {"site_without_the_guest": {"neighbours": "12 Rh at a mean 2.71 Å", "Voronoi_volume_A3": 14.0}, "guest_to_neighbours_A": {"Rh": [2.64, 2.65, 2.65, 2.65, 2.66, 2.66, 2.67, 2.67, 2.68, 2.74, 2.78, 2.81]}, "guest_Voronoi_volume_A3": 13.7, "largest_move_of_the_host_A": 0.02, "guest_Bader_charge_e": 0.22, "guest_Hirshfeld_moment_muB": 0.0, "segregation_energy_eV": 0.13}}, {"form": "in place of Rh, 3.3 Å from the plane", "such_places_per_nm2": 3.0, "r²SCAN": {"site_without_the_guest": {"neighbours": "12 Rh at a mean 2.70 Å", "Voronoi_volume_A3": 13.9}, "guest_to_neighbours_A": {"Rh": [2.62, 2.64, 2.65, 2.65, 2.66, 2.67, 2.67, 2.68, 2.7, 2.7, 2.79, 2.8]}, "guest_Voronoi_volume_A3": 13.7, "largest_move_of_the_host_A": 0.02, "guest_Bader_charge_e": 0.22, "guest_Hirshfeld_moment_muB": 0.0, "segregation_energy_eV": 0.13}}, {"form": "in place of Rh, 3.3 Å from the plane", "such_places_per_nm2": 3.0, "r²SCAN": {"site_without_the_guest": {"neighbours": "12 Rh at a mean 2.70 Å", "Voronoi_volume_A3": 13.9}, "guest_to_neighbours_A": {"Rh": [2.62, 2.65, 2.65, 2.66, 2.66, 2.67, 2.67, 2.7, 2.71, 2.73, 2.74, 2.77]}, "guest_Voronoi_volume_A3": 13.7, "largest_move_of_the_host_A": 0.02, "guest_Bader_charge_e": 0.22, "guest_Hirshfeld_moment_muB": 0.0, "segregation_energy_eV": 0.14}}, {"form": "in place of Rh, 1.0 Å from the plane (the roomiest site)", "such_places_per_nm2": 3.0, "r²SCAN": {"site_without_the_guest": {"neighbours": "3 Ti at a mean 2.71 Å and 9 Rh at a mean 2.72 Å", "Voronoi_volume_A3": 14.1}, "guest_to_neighbours_A": {"Ti": [2.44, 2.72], "Rh": [2.61, 2.66, 2.68, 2.69, 2.71, 2.72, 2.73, 2.74, 2.75]}, "guest_Voronoi_volume_A3": 13.9, "largest_move_of_the_host_A": 0.05, "guest_Hirshfeld_moment_muB": 0.0, "segregation_energy_eV": 0.37}}], "lowest_form": {"segregation_energy_eV": {"r²SCAN": 0.12, "PBEsol": 0.1, "RPBE": 0.11}, "agreement": "The methods agree on the sign. In r²SCAN, PBEsol and RPBE the guest prefers the bulk. They span 0.02 eV, or 17% of the largest."}, "cohesion": {"method": "The cell is parted between its two materials by 13 Å of vacuum, with a dipole correction, and relaxed. The change in the work of separation is the guest's energy on the faces less that in its lowest form at the interface (Rice and Wang's measure), so a positive one strengthens it and a negative one embrittles it. This is ideal brittle parting, with no plasticity, and it matters only as far as the guest gathers there. r²SCAN relaxed 3 of the potential's forms on the faces. The two materials stay joined at the cell's second interface.", "lab_check": "This sort missed its lab check, of the sign of a guest's effect on adhesion. With the guest in the lowest form that counted on either face, r²SCAN (in some cases r²SCAN+rVV10) had the right sign in 12 of 13 cases where it lowers a measured adhesion, and in 6 of 11 where it raises one (3 of 11 before we found values on oxides' faces unsound, and stopped counting them). With the guest kept on the wire's face those were 9 of 13 and 9 of 11. Most of the measurements are loose, and a bare face can be far more reactive than a real one.", "doubts": ["Some of these results are doubtful; see the notes after them."], "with_the_guest_on_the_face_of_the_wire": {"form": "in place of Rh, 2.1 Å beneath the outermost plane of the face of Rh", "r²SCAN": {"site_without_the_guest": {"neighbours": "12 Rh at a mean 2.68 Å", "Voronoi_volume_A3": 13.6}, "guest_to_neighbours_A": {"Rh": [2.62, 2.62, 2.62, 2.67, 2.67, 2.67, 2.67, 2.67, 2.67, 2.68, 2.68, 2.69]}, "guest_Voronoi_volume_A3": 13.3, "largest_move_of_the_host_A": 0.02, "guest_Bader_charge_e": 0.3, "guest_Hirshfeld_moment_muB": 0.04, "change_in_work_function_eV": -0.01, "segregation_energy_eV": -0.11}, "PBEsol": {"guest_Hirshfeld_moment_muB": 0.0}, "RPBE": {"guest_Hirshfeld_moment_muB": 0.0}, "change_in_work_of_separation_eV_per_guest": {"r²SCAN": -0.23, "PBEsol": -0.2, "RPBE": -0.21}}, "with_the_guest_on_the_face_of_the_other_material": {"form": "added, 1.5 Å beyond the outermost plane of the face of Ti", "r²SCAN": {"guest_to_neighbours_A": {"Ti": [2.29, 2.3, 2.46]}, "largest_move_of_the_host_A": 0.24, "guest_Hirshfeld_moment_muB": 0.13, "change_in_work_function_eV": 0.05}, "PBEsol": {"guest_Hirshfeld_moment_muB": 0.0}, "RPBE": {"guest_Hirshfeld_moment_muB": 0.04}}, "notes_on_the_results": {"doubts": ["In r²SCAN, PBEsol and RPBE, on the faces, the cell without the guest is magnetic, and the guest can change its moments.", "The clean Rh parts more easily within itself, so this isn't where the joint would break, and its own atoms may also gain by staying on the other face."]}}, "structure": {"about": "The lowest form at the interface, relaxed in r²SCAN, in Å, from the guest outwards. The interface is normal to z.", "cell": [[10.749, 0.0, 0.0], [-5.375, 9.309, 0.0], [-5.375, 3.103, 22.149]], "atoms": "Ru 0.00 0.00 0.00; Rh -2.64 0.03 -0.01; Rh -0.01 -1.53 -2.17; Rh 1.31 -2.31 0.02; Rh 1.33 0.79 -2.17; Rh -1.33 0.80 -2.17; Rh 1.32 2.33 0.02; Rh 2.68 0.03 0.02; Rh -1.35 -2.34 -0.01; Rh -1.34 2.35 0.02; Rh -1.29 -0.84 2.25; Rh 1.35 -0.72 2.29; Rh 0.01 1.54 2.29; Rh 2.67 -1.53 -2.18; Rh -2.69 -1.54 -2.19; Rh -0.01 3.13 -2.18; Rh -2.60 1.57 2.31; Rh 2.65 1.56 2.32; Rh -0.08 -3.15 2.31; Rh -3.94 -0.79 2.18; Rh 3.99 -2.29 -0.01; Rh 2.63 -3.00 2.31; Rh 1.33 -3.86 -2.17; Rh -1.33 -0.77 -4.36; Rh 1.35 -0.76 -4.37; Rh -0.01 1.56 -4.37; Rh -4.02 0.80 -2.18; Rh 2.68 3.10 -2.18; Rh 4.03 0.79 -2.18; Rh -1.35 -3.88 -2.18; Rh -4.01 2.35 0.02; Ti -1.64 0.15 4.36; Rh -2.69 3.13 -2.18; Rh 1.24 3.88 2.27; Ti 1.34 0.79 4.42; Rh 4.06 -0.67 2.27; Rh -2.76 -3.16 2.18; Rh -1.37 3.99 2.30; Ti 0.58 -2.04 4.34; Ti -0.74 2.86 4.34; Rh 2.66 -4.63 0.02; Rh -5.34 0.03 -0.01; Rh 2.68 4.63 -0.01; Rh 0.01 -3.10 -4.37; Rh -2.69 1.57 -4.37; Rh 2.68 1.58 -4.38; Ti -2.29 -2.67 4.35; Ti 3.39 -1.46 4.36; Rh -5.28 1.54 2.30; Rh 4.01 -3.85 -2.18; Rh 2.68 -3.08 -4.36; Rh -4.03 -0.75 -4.35; Rh -2.69 -3.09 -4.35; Rh 4.03 -0.74 -4.36; Rh 1.32 3.89 -4.36; Rh 5.37 -1.52 -2.19; Rh -1.36 3.89 -4.37; Rh -4.04 3.90 2.33; Ti 2.26 3.70 4.36; Ti -3.71 2.24 4.37; Ti -4.60 -0.61 4.35; Rh 5.34 -2.99 2.18; Rh 0.01 0.00 -6.56; Rh -5.38 3.11 -2.17; Ti -0.33 1.25 6.67; Ti -1.09 -1.58 6.65; Ti 1.78 -0.88 6.67; Rh 5.34 -4.62 -0.01; Rh -2.67 -0.01 -6.54; Rh -1.32 -2.33 -6.53; Rh 1.36 -2.30 -6.57; Rh 1.32 2.33 -6.56; Rh 2.68 0.04 -6.56; Rh -1.35 2.32 -6.57; Rh -6.70 2.33 0.02; Rh 6.71 -2.31 -0.05; Rh -5.38 1.59 -4.37; Rh -4.04 3.90 -4.36; Rh -5.38 4.65 0.02; Ti -2.77 5.01 4.37; Ti -3.23 0.53 6.62; Ti 2.57 2.01 6.67; Rh 5.36 -3.08 -4.35; Ti 0.95 -3.72 6.62; Ti -2.38 3.39 6.62; Ti 0.50 4.08 6.65; Ti 5.52 -3.65 4.35; Rh 4.03 -2.27 -6.54; Ti -6.58 1.56 4.34; Rh 4.00 2.36 -6.57; Rh 6.71 -3.87 -2.19; Rh -0.01 -4.65 -6.57; Rh -4.02 2.34 -6.57; Ti -4.04 -2.31 6.59; Rh -6.77 3.82 2.31; Ti 3.85 -3.03 6.62; Ti -5.63 4.44 4.37; Rh 5.37 0.06 -6.53; Rh 2.68 -4.62 -6.56; Ti -5.31 2.71 6.63; Rh -6.73 3.90 -4.36; Rh -1.33 0.69 -8.85; Rh 0.04 -1.62 -8.86; Rh 1.34 0.79 -8.88; Ti -6.14 -0.12 6.65; Ti -1.61 0.06 8.95; Ti 1.34 0.79 9.01; Ti 0.53 -2.05 8.98; Rh -2.66 -1.64 -8.73; Rh 2.76 -1.46 -8.85; Rh -0.10 3.12 -8.86; Ti -0.72 2.91 8.98; Rh 6.71 -2.31 -6.50; Rh 5.33 -4.65 -6.54; Ti -2.36 -2.77 8.93; Rh -3.94 0.81 -8.81; Ti 3.44 -1.39 8.95; Rh 2.58 3.15 -8.85; Rh -1.39 -3.95 -8.81; Rh 1.32 -3.89 -8.86; Rh 4.07 0.88 -8.86; Rh -2.72 3.15 -8.86; Ti -3.65 2.20 8.98; Ti -4.48 -0.63 8.93; Rh 3.96 -3.78 -8.81; Rh 5.44 -1.46 -8.73; Ti 0.10 5.78 8.93; Ti -2.77 5.08 8.98; Rh -5.35 3.12 -8.86; Ti 0.07 -0.32 -10.92; Ti -7.35 4.88 6.62; Ti -1.96 1.83 -10.88; Ti -6.55 1.52 8.98; Ti 1.01 2.45 -10.92; Ti -2.85 -0.97 -10.90; Ti 2.93 0.25 -10.92; Rh 8.02 -4.65 -6.54; Ti -0.72 -3.15 -10.90; Ti 2.09 -2.58 -10.88; Ti -5.70 4.40 8.98; Rh 6.61 -3.83 -8.73; Ti 4.96 -1.96 -10.90; Ti 1.34 -5.41 -10.97; Ti 5.78 0.99 -10.90; Ti 4.32 -4.76 -10.90; Ti -8.57 3.71 8.95; Ti 7.28 -4.01 -10.90; Ti 9.26 -6.18 -10.88"}, "notes_on_the_results": {"doubts": ["Some forms at the interface were set aside, since their host stayed below the clean cell's energy without the guest. So that cell isn't its own lowest form."]}, "run_times": ["relaxations with the learned potential PET-MAD, which propose the guest's sites, 3 runs (108 to 148 atoms): 95 to 274 s each on 16 vCPUs (AMD EPYC).", "r²SCAN relaxation, 15 runs (108 to 149 atoms): 100 to 1,632 s each on 8 vCPUs (AMD EPYC, Intel Xeon).", "r²SCAN single point, with a search for lower electronic states, in the DFT code, 3 runs (108 to 148 atoms): 33 to 48 s each on one H200.", "PBEsol stresses of the perfect crystal, for its lattice, in the DFT code (1 atoms): 6 s on 16 vCPUs (AMD EPYC).", "PBEsol single point, with a search for lower electronic states, in the DFT code, 2 runs (108 atoms): 144 to 375 s each on 8 vCPUs (AMD EPYC).", "RPBE stresses of the perfect crystal, for its lattice, in the DFT code (1 atoms): 5 s on 16 vCPUs (AMD EPYC).", "RPBE single point, with a search for lower electronic states, in the DFT code, 2 runs (108 atoms): 247 to 387 s each on 8 vCPUs (AMD EPYC).", "r²SCAN single point, with a search for lower electronic states, in the DFT code, 8 runs (148 atoms): 1,100 to 4,979 s each on 16 vCPUs (AMD EPYC, Intel Xeon, Intel Xeon 6975P-C).", "PBEsol single point, with a search for lower electronic states, in the DFT code, 4 runs (148 to 149 atoms): 40 to 56 s each on one H100.", "PBEsol single point, with a search for lower electronic states, in the DFT code (148 atoms): 2,052 s on 16 vCPUs (Intel Xeon).", "RPBE single point, with a search for lower electronic states, in the DFT code, 4 runs (148 to 149 atoms): 35 to 45 s each on one H100.", "RPBE single point, with a search for lower electronic states, in the DFT code (148 atoms): 854 s on 16 vCPUs (AMD EPYC).", "r²SCAN relaxation (148 atoms): 29 s on one H200.", "r²SCAN relaxation, 4 runs (148 to 149 atoms): 34 to 70 s each on one H100.", "r²SCAN single point, with a search for lower electronic states, in the DFT code, 2 runs (148 to 149 atoms): 57 to 62 s each on one H100."]}